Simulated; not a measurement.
{"material": "amorphous SiO₂/largely crystalline HfO₂ with an oxide layer of 75% Gd and 25% B", "family": "dipole layers between amorphous silica and largely crystalline hafnia", "design": {"dopant": "B", "codopant": "Gd", "share": 75}, "added_cations_1e14_per_cm2": {"B": 1.81, "Gd": 5.44}, "method": "Learned potentials made this structure. NEP89 quenched the two films, and PET-MAD relaxed them, and then, with every mass set to 25 u, melted the middle of the stack at 5000 K, held it at 3200 K for 4.5 ps, cooled it to 1400 K in 9 ps and then to 100 K, and relaxed it. r²SCAN in VASP at 420 eV (PAW, Γ point, dipole correction) then relaxed it for up to 12 steps, towards 0.12 eV/Å. Atoms tagged 0 stayed where the potentials put them, and those tagged 2 moved as one body. A threshold shift is the vacuum step of a blank, which is the same stack with a layer of HfO₂, less this stack's. The learned potential is poor for open 4f shells, so it melted Y in place of Gd, and only the DFT relaxation tells the two apart. There Gd is trivalent, with its 4f electrons held in the core, so their levels are left out of the gap. Our DFT code has no PAW file of Eu, Gd or Yb with 4f in the core, so VASP calculated these cells. The undoped ones are our DFT code's.", "check_against_measurements": "This method missed its check: for six elements, differences between mean shifts were 0.32 V off, where 0.25 was allowed and predicting no change gives 0.44. That supports a large change's direction, and not its size. The other quantities are unchecked. No measured shift was compared for B. Measured with Gd alone, in other stacks: about −0.35 V from a cap of unknown dose, though +0.11 V without the gate's silicon overlayer (Caraveo-Frescas et al., Applied Physics Letters, 2012).", "limits": "There is no silicon channel, gate metal or fixed charge, and the layer was put at the interface by hand. The potentials have no explicit long-range electrostatics. PET-MAD's energies favour large dipoles more than r²SCAN's do, so it probably exaggerates differences between layers. The slab's free faces can set its gap. The melt's height is fixed by an assumed volume for each oxide, which the added thickness mostly repeats.", "note": "This is one small glass. Its step scatters from glass to glass by 0.6 to 1.2 V, depending on the layer, so only the mean of many is a prediction. A state's shares are of its weight inside VASP's PAW spheres, and another division would give other shares.", "zero_of_the_shifts": "The blank only adds HfO₂ to HfO₂, which should shift nothing, yet its vacuum step lies 0.26 ± 0.05 V from that of the stack with no layer, for an unknown cause. So the zero of these shifts is unsure by about that much, and those from the blank were mostly more negative than the measured ones.", "threshold_shift_of_all_cells_V": {"mean": -0.361, "standard_error": 0.087, "cells": 128, "mean_from_the_stack_with_no_layer": -0.096}, "r2SCAN": {"vacuum_step_hafnia_less_silica_eV": -0.841, "slab_gap_eV": 4.536, "highest_filled_state_shares": {"O": 0.95, "Si": 0.0, "Hf": 0.05, "Gd": 0.0, "B": 0.0}, "lowest_empty_state_shares": {"O": 0.23, "Si": 0.07, "Hf": 0.2, "Gd": 0.5, "B": 0.0}, "threshold_shift_V": -0.95, "largest_force_left_eV_per_angstrom": 0.319, "dopants": {"B": {"effective_coordination_number": 2.99, "oxygen_bond_angstrom": 1.367, "share_of_its_oxygens_on_Si": 0.67, "share_of_its_oxygens_on_Hf": 0.33}, "Gd": {"effective_coordination_number": 4.61, "oxygen_bond_angstrom": 2.262, "share_of_its_oxygens_on_Si": 0.5, "share_of_its_oxygens_on_Hf": 0.55}}, "Si_O_Si_bridges": 40, "oxygens_on_one_Si": 16, "O_O_bonds": 0}, "structure_from_the_learned_potentials": {"cell_angstrom": [10.5, 10.5, 29.0], "elements": "O O Si O Si O Si O O O O Si O Si O O Si O O O O O O Si O O O O Si O O O Si Si Si O O Si O O Si O Si O O Si Si O O Si O Si Si O Si Si O O O O O O O O O O O Si O O Si Si Hf O O Hf O Hf Hf O O O O O O Hf O Hf O O O O O Hf Hf O Hf Hf O O Hf Hf O O Hf Hf Hf O O Hf O Hf O O O O O O Hf Hf O O O Hf O Hf O O O O O O O O O O O O Hf O O O Hf Hf Gd O O B O Gd B Gd Gd O Gd O Gd O O O O O O O", "tags": "11100011000100101010111111001111011110100100110001010000101110011011010122222211221222221121222212211121121121211122221212121121112111112112112111111111111111111111", "positions_angstrom": [[7.344, 2.377, 10.258], [3.444, 6.146, 9.634], [8.803, 6.507, 10.771], [10.055, 2.446, 8.936], [4.059, 4.326, 5.986], [10.076, 6.903, 7.777], [4.138, 7.435, 10.38], [9.68, 2.418, 13.538], [9.13, 8.247, 5.899], [6.52, 6.773, 7.74], [8.006, 0.011, 5.831], [4.366, 10.322, 11.235], [5.602, 4.932, 5.92], [1.937, 6.441, 5.678], [1.238, 7.681, 9.688], [5.473, 0.71, 6.568], [6.673, 4.797, 11.919], [7.048, 4.171, 7.972], [2.74, 7.675, 15.329], [9.766, 10.467, 7.684], [8.742, 0.302, 10.13], [5.496, 7.913, 9.706], [3.629, 1.012, 10.416], [3.776, 2.031, 9.189], [5.283, 2.434, 8.772], [9.712, 9.076, 17.985], [3.003, 5.303, 5.14], [2.064, 6.485, 7.303], [0.566, 2.113, 12.702], [4.527, 6.93, 11.866], [1.17, 4.618, 9.096], [9.818, 7.403, 11.61], [3.913, 1.186, 6.412], [7.381, 0.886, 10.923], [6.482, 3.378, 9.293], [0.926, 6.034, 14.186], [3.267, 5.89, 13.525], [9.46, 9.825, 6.194], [7.569, 6.12, 11.783], [7.665, 1.368, 8.025], [1.809, 9.397, 5.935], [8.108, 7.52, 9.644], [6.841, 5.403, 6.917], [6.835, 9.361, 7.944], [1.792, 2.47, 13.779], [10.5, 3.79, 9.918], [6.793, 7.977, 8.799], [0.389, 10.054, 5.41], [3.007, 0.001, 5.702], [9.596, 9.457, 16.317], [3.948, 2.685, 5.693], [2.806, 4.789, 8.913], [1.074, 7.456, 8.138], [0.328, 6.162, 5.373], [9.141, 1.09, 8.7], [9.542, 6.713, 6.251], [7.713, 1.049, 12.49], [3.537, 4.511, 7.466], [5.99, 0.002, 10.834], [8.257, 10.359, 16.395], [9.387, 4.997, 10.217], [3.166, 1.264, 7.858], [1.465, 8.93, 7.498], [0.483, 3.069, 11.331], [3.527, 8.954, 10.676], [2.218, 7.992, 5.173], [0.851, 0.521, 12.45], [8.045, 2.357, 13.428], [8.254, 5.712, 6.137], [3.184, 3.429, 9.742], [6.946, 0.243, 7.074], [2.108, 7.076, 13.936], [9.759, 8.83, 23.423], [2.756, 2.333, 21.854], [8.004, 4.737, 23.85], [8.008, 0.923, 22.335], [9.754, 2.335, 21.851], [4.506, 0.923, 22.338], [4.577, 5.097, 17.889], [7.886, 1.181, 20.127], [2.756, 7.581, 21.838], [1.007, 9.975, 23.855], [9.652, 3.941, 18.246], [8.01, 9.979, 23.856], [9.758, 5.054, 22.035], [6.258, 8.832, 23.427], [6.256, 10.308, 22.046], [1.009, 6.169, 22.318], [4.56, 1.26, 20.288], [8.066, 6.384, 20.103], [4.504, 9.978, 23.86], [2.771, 0.972, 18.229], [9.762, 7.581, 21.835], [2.758, 3.586, 23.436], [6.257, 3.59, 23.431], [8.005, 2.293, 23.807], [2.821, 2.245, 19.785], [9.756, 3.587, 23.433], [9.759, 10.308, 22.039], [4.114, 0.715, 15.927], [4.359, 10.054, 17.64], [7.964, 5.07, 18.451], [4.509, 2.291, 23.811], [7.867, 5.631, 16.374], [6.168, 7.832, 19.746], [1.007, 0.922, 22.333], [9.716, 2.514, 19.71], [1.0, 8.896, 19.84], [1.007, 7.533, 23.794], [9.74, 7.776, 19.705], [1.008, 4.731, 23.851], [0.914, 5.124, 18.498], [6.421, 9.024, 17.958], [4.484, 8.97, 19.597], [6.257, 5.054, 22.03], [8.01, 7.539, 23.789], [6.252, 2.334, 21.851], [2.759, 5.051, 22.037], [2.821, 7.702, 19.643], [8.008, 6.172, 22.316], [1.201, 3.542, 19.656], [4.509, 4.736, 23.852], [8.022, 8.943, 19.911], [2.757, 8.83, 23.426], [1.023, 1.087, 20.191], [7.936, 10.422, 18.46], [1.003, 2.288, 23.808], [4.531, 6.487, 20.198], [1.06, 4.766, 16.518], [7.872, 3.64, 19.948], [6.259, 7.584, 21.837], [2.789, 6.071, 18.291], [6.342, 3.804, 17.914], [9.143, 8.076, 15.577], [7.242, 2.333, 14.796], [6.218, 6.429, 18.226], [4.511, 7.538, 23.789], [5.395, 5.023, 12.957], [6.155, 2.501, 19.673], [2.757, 10.306, 22.042], [0.951, 6.399, 20.166], [6.115, 1.106, 18.082], [4.508, 6.17, 22.316], [1.044, 10.326, 18.406], [2.398, 4.226, 14.973], [1.858, 8.4, 13.086], [4.038, 3.832, 16.378], [4.008, 7.56, 15.852], [9.834, 6.45, 18.088], [6.745, 7.545, 16.335], [4.419, 5.941, 12.76], [2.514, 0.084, 14.243], [9.86, 6.028, 15.761], [6.054, 4.472, 10.439], [0.711, 8.937, 11.301], [7.581, 3.683, 12.609], [5.678, 2.295, 16.197], [9.768, 1.069, 18.352], [2.634, 8.953, 17.912], [0.578, 10.105, 16.115], [4.044, 10.457, 12.795], [4.736, 8.695, 16.065], [4.669, 6.39, 16.068], [4.252, 3.642, 19.324]]}, "structure_after_r2SCAN": {"cell_angstrom": [10.5, 10.5, 29.0], "elements": "O O Si O Si O Si O O O O Si O Si O O Si O O O O O O Si O O O O Si O O O Si Si Si O O Si O O Si O Si O O Si Si O O Si O Si Si O Si Si O O O O O O O O O O O Si O O Si Si Hf O O Hf O Hf Hf O O O O O O Hf O Hf O O O O O Hf Hf O Hf Hf O O Hf Hf O O Hf Hf Hf O O Hf O Hf O O O O O O Hf Hf O O O Hf O Hf O O O O O O O O O O O O Hf O O O Hf Hf Gd O O B O Gd B Gd Gd O Gd O Gd O O O O O O O", "tags": "11100011000100101010111111001111011110100100110001010000101110011011010122222211221222221121222212211121121121211122221212121121112111112112112111111111111111111111", "positions_angstrom": [[7.352, 2.365, 10.24], [3.43, 6.154, 9.624], [8.734, 6.456, 10.775], [10.055, 2.446, 8.936], [4.059, 4.326, 5.986], [10.076, 6.903, 7.777], [4.114, 7.472, 10.332], [9.638, 2.528, 13.465], [9.13, 8.247, 5.899], [6.52, 6.773, 7.74], [8.006, 0.011, 5.831], [4.344, 10.317, 11.173], [5.602, 4.932, 5.92], [1.937, 6.441, 5.678], [1.223, 7.66, 9.688], [5.473, 0.71, 6.568], [6.554, 4.739, 11.903], [7.048, 4.171, 7.972], [2.278, 6.956, 15.127], [9.766, 10.467, 7.684], [8.736, 0.268, 10.104], [5.472, 7.931, 9.654], [3.626, 1.046, 10.407], [3.765, 2.049, 9.177], [5.276, 2.419, 8.743], [9.41, 8.629, 17.568], [3.003, 5.303, 5.14], [2.064, 6.485, 7.303], [0.504, 2.118, 12.616], [4.564, 7.003, 11.82], [1.15, 4.635, 9.068], [9.708, 7.367, 11.634], [3.913, 1.186, 6.412], [7.37, 0.862, 10.892], [6.476, 3.353, 9.266], [0.576, 5.769, 13.616], [2.966, 5.773, 13.007], [9.46, 9.825, 6.194], [7.498, 6.037, 11.782], [7.665, 1.368, 8.025], [1.809, 9.397, 5.935], [8.081, 7.503, 9.658], [6.841, 5.403, 6.917], [6.835, 9.361, 7.944], [1.771, 2.359, 13.639], [10.481, 3.808, 9.888], [6.793, 7.977, 8.799], [0.389, 10.054, 5.41], [3.007, 0.001, 5.702], [9.314, 8.959, 15.899], [3.948, 2.685, 5.693], [2.79, 4.806, 8.902], [1.074, 7.456, 8.138], [0.328, 6.162, 5.373], [9.141, 1.09, 8.7], [9.542, 6.713, 6.251], [7.745, 1.004, 12.445], [3.537, 4.511, 7.466], [5.979, 0.003, 10.784], [7.874, 9.726, 15.959], [9.34, 4.986, 10.187], [3.166, 1.264, 7.858], [1.465, 8.93, 7.498], [0.469, 3.095, 11.28], [3.505, 8.988, 10.568], [2.218, 7.992, 5.173], [0.648, 0.523, 12.313], [8.014, 2.298, 13.41], [8.254, 5.712, 6.137], [3.166, 3.442, 9.724], [6.946, 0.243, 7.074], [1.745, 6.84, 13.567], [9.421, 8.397, 22.956], [2.417, 1.9, 21.388], [7.666, 4.304, 23.383], [7.67, 0.489, 21.868], [9.415, 1.902, 21.385], [4.168, 0.489, 21.871], [4.289, 4.765, 17.724], [7.582, 0.741, 19.708], [2.418, 7.147, 21.371], [0.669, 9.541, 23.388], [9.321, 3.519, 17.791], [7.672, 9.546, 23.389], [9.419, 4.62, 21.568], [5.92, 8.398, 22.96], [5.918, 9.874, 21.579], [0.671, 5.735, 21.851], [4.227, 0.795, 19.805], [7.746, 5.96, 19.691], [4.166, 9.545, 23.394], [2.395, 0.566, 17.789], [9.424, 7.148, 21.368], [2.42, 3.153, 22.969], [5.918, 3.156, 22.964], [7.667, 1.86, 23.34], [2.5, 1.835, 19.338], [9.417, 3.154, 22.967], [9.42, 9.874, 21.573], [3.908, 0.374, 15.675], [3.998, 9.656, 17.307], [7.666, 4.685, 18.036], [4.17, 1.858, 23.344], [7.477, 5.266, 15.987], [5.827, 7.462, 19.322], [0.669, 0.488, 21.867], [9.395, 2.09, 19.252], [0.643, 8.466, 19.423], [0.669, 7.099, 23.327], [9.402, 7.336, 19.265], [0.669, 4.298, 23.385], [0.552, 4.718, 18.042], [5.981, 8.697, 17.569], [4.099, 8.506, 19.222], [5.919, 4.621, 21.563], [7.672, 7.105, 23.322], [5.914, 1.9, 21.384], [2.421, 4.618, 21.571], [2.427, 7.289, 19.21], [7.67, 5.738, 21.849], [0.888, 3.107, 19.148], [4.17, 4.302, 23.385], [7.678, 8.51, 19.428], [2.419, 8.396, 22.959], [0.679, 0.67, 19.74], [7.604, 10.006, 18.024], [0.665, 1.855, 23.341], [4.213, 6.011, 19.707], [0.724, 4.429, 16.072], [7.599, 3.21, 19.524], [5.921, 7.151, 21.37], [2.429, 5.669, 17.885], [6.011, 3.475, 17.619], [8.965, 7.58, 15.126], [7.301, 2.176, 14.809], [5.942, 6.099, 17.831], [4.172, 7.104, 23.322], [5.211, 4.983, 12.842], [5.859, 2.1, 19.283], [2.419, 9.872, 21.575], [0.604, 5.968, 19.722], [5.898, 0.768, 17.691], [4.169, 5.737, 21.85], [0.688, 9.912, 17.991], [2.365, 4.206, 14.753], [1.686, 8.324, 12.961], [3.729, 3.451, 16.247], [3.583, 7.089, 15.569], [9.47, 6.012, 17.676], [6.434, 7.23, 15.895], [4.252, 5.912, 12.542], [2.346, -0.05, 14.088], [9.486, 5.459, 15.176], [6.005, 4.428, 10.402], [0.478, 8.986, 11.196], [7.407, 3.618, 12.652], [5.43, 2.009, 15.88], [9.403, 0.64, 17.898], [2.277, 8.558, 17.529], [0.248, 9.725, 15.743], [4.004, 10.413, 12.722], [4.21, 8.293, 15.685], [4.337, 5.961, 15.752], [3.964, 3.226, 19.05]]}, "run_times": ["melt and quench of 2 cells with the learned potential PET-MAD, 64 runs (164 atoms): 2,567 to 9,556 s each on 4 vCPUs (AMD EPYC, Intel Xeon).", "r²SCAN relaxation in VASP, 128 runs (164 atoms): 756 to 5,720 s each on 16 vCPUs (AMD EPYC, Intel Xeon).", "HSE06 single point in VASP, 4 runs (164 atoms): 1,456 to 2,248 s each on 16 vCPUs (AMD EPYC, Intel Xeon)."]}